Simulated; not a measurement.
{"formula": "CsAuI2", "space_group": "C2/m", "property": "orbital make-up of the electronic states", "method": {"name": "r²SCAN+rVV10, with Löwdin's projections of the states", "program": "our DFT code", "known_error": "In our tests on 61 crystals, our DFT code and VASP agreed within 0.05 eV on a centre and 1 point on a share nine times in ten, but another choice of orbitals often changes a share by 10 to 60% of itself, and typically moves a centre by 0.1 eV, or by 0.3 for an early metal's d and 0.7 for a metal's p."}, "notes": ["Our DFT code projects the states on free atoms' orbitals, made orthogonal by Löwdin's method, and our own script averages over energy, so counts and shares are approximate.", "A shell's centre is the mean energy of the middle 80% of its filled states, over all its element's atoms, and its marks are the means around their 10% and 90% points. Its count includes its share of the bonds, so a formally empty shell has one too.", "Energies are from the valence-band top, and states are counted down to −12 eV, or −17 for Cs 5p and I 5p. A shell may have gaps between its marks, so its centre is a mean and needn't be a level. Weight in a distant band can pull a mark far out, and the centre too.", "The shares of the highest filled and the lowest empty state are means over any states that are degenerate with them. Those within 0.3 eV can differ, since a flatter band nearby can outweigh that state.", "The empty d shell of Cs isn't projected on, so the other atoms' shares take in part of that weight.", "These states are calculated without spin–orbit coupling, which would split Au 5d, Cs 5p and I 5p.", "The remaining notes are on the crystal's structure and ground state.", "In our tests on compounds of Rh, Ir, Pd, Pt or Au with oxygen or a halogen, the gap in r²SCAN+rVV10 was typically 30 to 50% narrower than HSE06's, which may itself be too wide.", "With spin–orbit coupling a gap in r²SCAN+rVV10 is usually too narrow, so it needn't be nearer the real one than the gap without."], "caution": "Some of these results are doubtful; see the notes after them.", "values": {"filled_shells": {"Cs 5p": {"electrons_per_atom": 6.0, "centre_eV": -7.83, "lower_mark_eV": -8.0, "upper_mark_eV": -7.7}, "Au 5d": {"electrons_per_atom": 9.7, "centre_eV": -2.2, "lower_mark_eV": -3.6, "upper_mark_eV": -0.8}, "I 5p": {"electrons_per_atom": 5.5, "centre_eV": -1.58, "lower_mark_eV": -3.7, "upper_mark_eV": -0.3}}, "shares_within_0.3_eV_of_the_valence_band_top_percent": {"I 5p": 72, "Au 5d": 23, "the rest": 5}, "shares_within_0.3_eV_of_the_conduction_band_bottom_percent": {"I 5p": 28, "Au 5d": 6, "the rest": 66}, "shares_of_the_highest_filled_state_percent": {"I 5p": 70, "Au 5d": 25, "the rest": 5}, "shares_of_the_lowest_empty_state_percent": {"I 5p": 29, "Au 5d": 6, "the rest": 66}}, "structure": {"cell": {"a": 6.845, "b": 6.68, "c": 7.795, "beta": 110.47}, "sites": [["Cs", "2a", 0, 0, 0], ["Au", "2c", 0, 0, 0.5], ["I", "4i", 0.3789, 0, 0.7221]], "relaxed_in": "r²SCAN+rVV10", "starting_structure": "a calculated one from the Alexandria database"}, "ground_state": {"method": "r²SCAN+rVV10", "program": "our DFT code", "energy_above_hull_meV_per_atom": 97, "magnetic_order": "none"}, "notes_on_the_results": {"notes": ["The highest energy at which Cs 5p holds most of the states is −7.67 eV, and the next band begins 2.95 eV above that.", "The rest of the states lies in shells that aren't named, such as most elements' outer s, or in no orbital, as between the atoms. At the conduction-band bottom it is so large that the named shells are a poor description. Most metals' empty p shells aren't projected on, so their neighbours' counts and shares take in part of that weight.", "The remaining notes are on the crystal's structure and ground state.", "The crystal's relaxation moved far from the starting structure.", "Another structure of this formula, one from Alexandria in space group P3_121, lies 8 meV per atom below the crystal."]}, "run_times": {"this_property": ["Our DFT code, r²SCAN+rVV10 single point with density of states (4 atoms, 144 k-points, 1,152-point k-mesh for the density of states): 16 s on 16 vCPUs (Intel Xeon)."]}}